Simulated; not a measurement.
{"formula": "C9H9ClCuN5", "space_group": "P-1", "property": "surface energy and band edges", "of": {"face": "(1 1 1)", "termination": "H, with CHCl at 0.84 Å beneath it as cut"}, "method": {"name": "r²SCAN+rVV10 on a slab, with HSE06 for the band edges that are marked so", "program": "dft", "known_error": "In our tests on ten faces, ionisation energies were on average 0.4 eV off in HSE06 and 0.8 in r²SCAN, and up to 1.1 and 1.7 too low (MgO), and seven faces' affinities 0.3 and 0.4 eV off on average, and up to 0.9 and 1.2; the surface energy is untested."}, "notes": ["The band edges are the crystal's own, and leave out the face's states in the gap.", "Layers, chains or molecules can stay where the learned potential left them, with forces under the limit, so the outer atoms' moves are unsure.", "The cut isn't flat, but goes round some atoms.", "The cut breaks no bond between nearest neighbours.", "The slab is bare and stoichiometric. A learned potential (PET-OMat) chose its cut and starting positions, from which r²SCAN+rVV10 relaxed it, with its middle held. A reconstruction may have been missed.", "The remaining notes are on the crystal's structure and ground state.", "r²SCAN binds monovalent Cu in halides too weakly against divalent Cu and the metal, by 0.3 to 0.5 eV for each Cu atom in our tests against measurement. So it makes the real CuCl, CuBr and CuI unstable, and halides with less Cu too stable.", "r²SCAN+rVV10 puts Cu's and Ag's filled d levels too high, so such a compound's gap is typically 0.6 to 1.1 eV too narrow, and can close."], "values": {"surface_energy_J_per_m2": 0.15, "ionisation_energy_eV": 5.84, "electron_affinity_eV": 3.25, "ionisation_energy_hse06_eV": 6.64, "electron_affinity_hse06_eV": 2.85, "gap_at_face_eV": 2.41, "filled_surface_states_above_valence_top_eV": 0.19, "tensile_surface_stress_averaged_over_directions_N_per_m": 0.1, "outer_atoms_move_out_from_slab_middle_A": {"H": 0.19}}, "structure": {"cell": {"a": 7.215, "b": 7.451, "c": 9.702, "alpha": 82.77, "beta": 77.56, "gamma": 85.23}, "sites": [["Cu", "2i", 0.1623, 0.3305, 0.3871], ["C", "2i", 0.0796, 0.1458, 0.6637], ["C", "2i", 0.1729, 0.8103, 0.9277], ["C", "2i", 0.1957, 0.1094, 0.5211], ["C", "2i", 0.1983, 0.5871, 0.1337], ["C", "2i", 0.2828, 0.7157, 0.0267], ["C", "2i", 0.3689, 0.184, 0.4628], ["C", "2i", 0.4379, 0.3307, 0.8752], ["C", "2i", 0.4665, 0.547, 0.2301], ["C", "2i", 0.47, 0.7555, 0.0213], ["N", "2i", 0.0135, 0.212, 0.064], ["N", "2i", 0.0663, 0.0949, 0.1627], ["N", "2i", 0.0864, 0.9933, 0.7736], ["N", "2i", 0.239, 0.9398, 0.8252], ["N", "2i", 0.2875, 0.5055, 0.2341], ["H", "2i", 0.0708, 0.8287, 0.3383], ["H", "2i", 0.0551, 0.5481, 0.1401], ["H", "2i", 0.1289, 0.2634, 0.6989], ["H", "2i", 0.1598, -0.0083, 0.479], ["H", "2i", 0.2918, 0.3047, 0.8781], ["H", "2i", 0.4291, 0.2726, 0.5204], ["H", "2i", 0.4666, 0.1264, 0.3758], ["H", "2i", 0.4583, 0.1483, 0.0625], ["H", "2i", 0.4648, 0.5222, 0.6877], ["Cl", "2i", 0.1501, 0.614, 0.596]], "relaxed_in": "r²SCAN+rVV10", "starting_structure": "a measured one from the Crystallography Open Database", "slab": {"atoms": 200, "thickness_A": 20.5, "surface_cell": {"a": 9.93, "b": 11.47, "gamma": 120.1}}}, "ground_state": {"method": "r²SCAN+rVV10", "program": "dft", "energy_above_hull_meV_per_atom": 281, "magnetic_order": "none"}, "notes_on_the_results": {"notes": ["The remaining notes are on the crystal's structure and ground state.", "Its volume ends 6% smaller than in the measured structure from which it began. The calculation leaves out thermal and zero-point expansion."]}, "run_times": {"this_property": ["The learned potential PET-OMat, first guess at the structure, which DFT may not use (50 atoms): 27 s on 4 vCPUs (AMD EPYC).", "The learned potential PET-OMat, screening and relaxations of candidate slabs, 5 runs: from 10 s (at most 128 atoms) to 22 min (at most 200 atoms, 8 faces) on 16 vCPUs, summing to 38 min.", "r²SCAN+rVV10 relaxation in a fixed cell, 9 runs (cell with vacuum): from 69 s (100 atoms, 6 k-points, 11 steps) to 3.8 min (150 atoms, 6 k-points, 12 steps) on 16 vCPUs (Intel Xeon), summing to 19 min.", "r²SCAN+rVV10 single point, 16 runs: from 13 s (50 atoms, 24 k-points) to 58 s (150 atoms, 9 k-points, cell with vacuum) on 16 vCPUs, summing to 9.1 min.", "r²SCAN+rVV10 single point with band energies, 6 runs: from 12 s (50 atoms, 24 k-points, bands at 1 k-point) to 3.0 min (200 atoms, 6 k-points, bands at 14 k-points, cell with vacuum) on 16 vCPUs (Intel Xeon), summing to 8.7 min.", "HSE06 single point (50 atoms, 24 k-points): 39 s on 32 vCPUs (Intel Xeon).", "HSE06 single point, 4 runs (4 k-points, cell with vacuum): from 63 s (100 atoms) to 8.2 min (150 atoms) on 16 vCPUs, summing to 13 min.", "Together these used 24 vCPU-hours.", "These runs were for 5 cuts of its faces together."]}}